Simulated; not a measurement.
{"material": "amorphous SiO₂/largely crystalline HfO₂ with an oxide layer of 50% B and 50% Ba, at 10.9×10¹⁴ cations/cm²", "family": "thinner and thicker dipole layers between amorphous silica and largely crystalline hafnia", "design": {"dopant": "B", "codopant": "Ba", "share": 50, "cations": 12}, "added_cations_1e14_per_cm2": {"B": 5.44, "Ba": 5.44}, "method": "Learned potentials made this structure. NEP89 quenched the two films, and PET-MAD relaxed them, and then, with every mass set to 25 u, melted the middle of the stack at 5000 K, held it at 3200 K for 4.5 ps, cooled it to 1400 K in 9 ps and then to 100 K, and relaxed it. r²SCAN at 500 eV (PAW, Γ point, dipole correction) then relaxed it for up to 12 steps, towards 0.12 eV/Å. Atoms tagged 0 stayed where the potentials put them, and those tagged 2 moved as one body. The undoped stacks' and crystalline oxides' values were calculated beforehand in the DFT code, with the same PAW files. A threshold shift is the vacuum step of a blank, which is the same stack with a layer of HfO₂, less this stack's. The blank's layer has as many cations as this one. What HSE06 adds to the blank is taken from a blank with eight. No cell was tested for whether bonds still join the silica to the hafnia.", "check_against_measurements": "At this dose the method failed its check. With La, Al and Y, mean shifts from the blank were 0.37 V off, where predicting no shift gives 0.29, though the three came out in the measured order. From the stack with no layer, which wasn't the check's zero, they were 0.20 V off. The measured values were interpolated or scaled from other doses, and the other elements and quantities are unchecked at this one. No measured shift was compared for B. No measured shift was compared for Ba.", "limits": "There is no silicon channel, gate metal or fixed charge, and the layer was put at the interface by hand. The potentials have no explicit long-range electrostatics. PET-MAD's energies favour large dipoles more than r²SCAN's do, so it probably exaggerates differences between layers. The slab's free faces can set its gap. The melt's height is fixed by an assumed volume for each oxide, which the added thickness mostly repeats.", "note": "This is one small glass. Its step scatters from glass to glass by 0.6 to 1.2 V, depending on the layer, so only the mean of many is a prediction. A state's shares are as the DFT code divides it among the atoms, and another division would give other shares.", "zero_of_the_shifts": "The blank only adds HfO₂ to HfO₂, which should shift nothing, yet its vacuum step lies 0.41 ± 0.05 V from that of the stack with no layer, for an unknown cause. So the zero of these shifts is unsure by about that much, and those from the blank were mostly more negative than the measured ones.", "threshold_shift_of_all_cells_V": {"mean": -1.171, "standard_error": 0.091, "cells": 126, "mean_from_the_stack_with_no_layer": -0.758}, "r2SCAN": {"vacuum_step_hafnia_less_silica_eV": -0.757, "slab_gap_eV": 4.379, "highest_filled_state_shares": {"Si": 0.0, "O": 0.93, "Hf": 0.02, "B": 0.03, "Ba": 0.02}, "lowest_empty_state_shares": {"Si": 0.03, "O": 0.53, "Hf": 0.3, "B": 0.03, "Ba": 0.11}, "threshold_shift_V": -0.746, "largest_force_left_eV_per_angstrom": 0.074, "dopants": {"B": {"effective_coordination_number": 2.94, "oxygen_bond_angstrom": 1.372, "share_of_its_oxygens_on_Si": 0.12, "share_of_its_oxygens_on_Hf": 0.56}, "Ba": {"effective_coordination_number": 5.87, "oxygen_bond_angstrom": 2.746, "share_of_its_oxygens_on_Si": 0.38, "share_of_its_oxygens_on_Hf": 0.52}}, "Si_O_Si_bridges": 44, "oxygens_on_one_Si": 8, "O_O_bonds": 0}, "structure_from_the_learned_potentials": {"cell_angstrom": [10.5, 10.5, 31.0], "elements": "Si O O Si O O Si O O O O O O O O O O O Si Si O Si O O O O Si Si O O Si O O Si Si O Si O Si Si O O O O Si Si O O O O O O O Si Si O O O Si Si Si O O Si O O O Si O O O Si O O O O Hf O O O O Hf O O O O Hf O O O O O O Hf O Hf O O Hf O O O O Hf Hf Hf Hf Hf O Hf Hf Hf Hf O Hf Hf Hf O Hf O O O O Hf O Hf O O O O O O O O O O Hf O O Hf O Hf O O O O O O B O Ba Ba B O O Ba B Ba O Ba O O O B B B O O O Ba O", "tags": "001001101000110110010000100110111011001001111000011011011100100101110101111211211112112222121222212212221121211121221122111221112212122211222112111111111111111111111111111", "positions_angstrom": [[9.808, 4.388, 6.29], [6.827, 3.411, 8.084], [1.283, 4.705, 12.701], [0.954, 9.727, 6.738], [6.502, 7.398, 5.742], [4.819, 6.563, 10.167], [2.953, 4.451, 9.325], [2.878, 5.903, 8.646], [8.287, 7.158, 10.097], [0.759, 0.532, 5.752], [5.803, 4.938, 6.294], [9.678, 7.114, 7.746], [6.572, 6.847, 11.95], [6.67, 10.361, 11.724], [9.866, 4.404, 7.905], [3.158, 8.384, 9.622], [0.175, 2.473, 12.726], [4.779, 7.23, 7.579], [6.358, 0.833, 6.726], [7.713, 1.008, 15.999], [8.28, 4.0, 5.896], [10.03, 7.358, 6.182], [0.396, 3.266, 5.798], [7.738, 0.859, 7.624], [6.642, 4.714, 10.343], [0.888, 8.255, 6.056], [6.811, 3.658, 6.488], [1.538, 5.647, 11.395], [2.484, 9.975, 11.621], [4.859, 0.7, 7.442], [0.13, 4.2, 9.296], [4.924, 2.886, 16.09], [8.71, 5.402, 11.962], [3.263, 0.778, 7.876], [5.969, 3.503, 9.443], [2.875, 4.856, 10.887], [3.914, 7.117, 8.922], [10.159, 9.804, 7.76], [7.378, 0.976, 10.874], [6.037, 6.415, 6.937], [4.265, 3.652, 8.903], [4.196, 5.291, 15.14], [6.305, 2.096, 10.233], [1.616, 3.612, 8.984], [4.977, 6.698, 11.785], [0.844, 1.93, 6.603], [7.196, 6.24, 8.096], [6.655, 10.052, 5.745], [10.175, 5.834, 5.616], [2.57, 2.176, 11.766], [0.416, 5.523, 10.217], [2.39, 1.992, 7.166], [1.785, 7.251, 11.631], [2.161, 0.891, 10.832], [7.415, 8.677, 6.139], [7.038, 1.251, 17.487], [5.596, 3.757, 13.943], [3.051, 0.911, 9.488], [9.21, 0.554, 8.272], [8.287, 7.394, 8.514], [1.695, 3.095, 12.892], [6.299, 2.237, 5.881], [8.869, 8.301, 5.495], [2.86, 8.436, 11.242], [10.222, 1.77, 7.802], [9.802, 3.186, 10.229], [8.643, 0.49, 9.815], [7.595, 5.923, 11.005], [7.6, 8.695, 7.781], [0.544, 0.934, 10.688], [2.43, 9.941, 7.406], [9.967, 2.011, 11.316], [3.021, 1.434, 17.671], [6.169, 5.469, 21.916], [7.87, 5.095, 19.997], [6.225, 9.051, 25.494], [9.887, 4.319, 20.128], [4.585, 0.114, 16.548], [2.727, 9.054, 25.496], [0.501, 8.449, 19.781], [6.226, 7.819, 20.888], [7.913, 6.72, 21.301], [0.974, 5.707, 19.845], [4.472, 6.648, 23.492], [4.516, 5.672, 19.839], [9.171, 2.464, 20.602], [4.47, 2.65, 25.068], [9.723, 6.612, 25.453], [0.973, 9.373, 23.683], [2.723, 3.799, 25.505], [4.505, 5.532, 12.784], [6.221, 1.358, 25.439], [2.659, 0.568, 21.61], [2.724, 10.488, 23.962], [0.966, 1.403, 23.483], [6.225, 10.489, 23.966], [4.469, 1.398, 23.482], [2.886, 8.05, 21.241], [9.725, 10.492, 23.969], [9.725, 9.056, 25.5], [8.092, 0.217, 19.584], [4.474, 9.371, 23.677], [7.974, 1.402, 23.486], [4.475, 7.904, 25.072], [0.83, 1.237, 21.033], [4.588, 1.244, 21.28], [0.971, 2.65, 25.073], [2.706, 4.49, 19.99], [6.218, 3.799, 25.496], [1.174, 7.075, 21.373], [9.064, 1.67, 18.534], [7.906, 0.992, 21.376], [7.976, 7.905, 25.073], [6.17, 0.05, 21.91], [6.222, 5.239, 23.972], [2.722, 5.24, 23.978], [6.034, 4.191, 20.304], [9.675, 5.4, 21.858], [0.974, 7.907, 25.078], [9.722, 1.36, 25.443], [4.06, 3.092, 20.583], [5.693, 3.575, 18.424], [2.964, 4.494, 17.966], [9.724, 5.242, 23.979], [7.977, 6.651, 23.491], [4.512, 6.956, 21.428], [9.781, 0.237, 21.872], [9.673, 3.565, 18.274], [7.974, 4.125, 23.686], [7.978, 9.373, 23.68], [2.724, 5.529, 21.818], [2.724, 6.612, 25.449], [6.46, 2.466, 21.15], [2.719, 1.357, 25.434], [0.973, 4.126, 23.691], [6.227, 6.609, 25.443], [4.721, 4.809, 17.04], [9.665, 7.93, 21.582], [4.469, 4.122, 23.68], [7.972, 2.653, 25.073], [9.721, 3.802, 25.505], [5.042, 1.667, 17.9], [1.189, 3.185, 20.569], [0.97, 6.653, 23.495], [4.183, 8.088, 12.134], [9.292, 1.283, 16.468], [4.98, 0.491, 19.492], [10.31, 7.658, 15.341], [10.375, 6.403, 15.427], [2.241, 10.464, 15.942], [8.001, 8.532, 13.492], [1.249, 2.996, 16.544], [6.799, 5.878, 15.948], [6.714, 4.418, 15.987], [7.526, 10.042, 15.434], [6.503, 8.888, 18.384], [6.057, 3.281, 15.275], [8.614, 4.054, 13.905], [2.407, 2.785, 14.253], [4.415, 1.0, 13.908], [7.49, 6.485, 15.011], [6.027, 6.404, 16.997], [8.638, 7.79, 19.516], [4.741, 4.87, 13.977], [9.74, 8.198, 20.202], [3.223, 0.434, 16.708], [10.458, 5.153, 15.506], [6.997, 2.152, 15.021], [0.321, 0.884, 19.081], [0.458, 9.324, 17.277], [8.471, 1.747, 11.888]]}, "structure_after_r2SCAN": {"cell_angstrom": [10.5, 10.5, 31.0], "elements": "Si O O Si O O Si O O O O O O O O O O O Si Si O Si O O O O Si Si O O Si O O Si Si O Si O Si Si O O O O Si Si O O O O O O O Si Si O O O Si Si Si O O Si O O O Si O O O Si O O O O Hf O O O O Hf O O O O Hf O O O O O O Hf O Hf O O Hf O O O O Hf Hf Hf Hf Hf O Hf Hf Hf Hf O Hf Hf Hf O Hf O O O O Hf O Hf O O O O O O O O O O Hf O O Hf O Hf O O O O O O B O Ba Ba B O O Ba B Ba O Ba O O O B B B O O O Ba O", "tags": "001001101000110110010000100110111011001001111000011011011100100101110101111211211112112222121222212212221121211121221122111221112212122211222112111111111111111111111111111", "positions_angstrom": [[9.808, 4.388, 6.29], [6.827, 3.411, 8.084], [1.287, 4.724, 12.678], [0.954, 9.727, 6.738], [6.502, 7.398, 5.742], [4.837, 6.607, 10.16], [2.956, 4.452, 9.325], [2.878, 5.903, 8.646], [8.296, 7.157, 10.094], [0.759, 0.532, 5.752], [5.803, 4.938, 6.294], [9.678, 7.114, 7.746], [6.605, 6.91, 11.958], [6.649, 10.462, 11.756], [9.866, 4.404, 7.905], [3.133, 8.384, 9.587], [0.249, 2.488, 12.758], [4.779, 7.23, 7.579], [6.358, 0.833, 6.726], [7.917, 1.286, 15.815], [8.28, 4.0, 5.896], [10.03, 7.358, 6.182], [0.396, 3.266, 5.798], [7.738, 0.859, 7.624], [6.636, 4.752, 10.338], [0.888, 8.255, 6.056], [6.811, 3.658, 6.488], [1.568, 5.671, 11.385], [2.404, 9.984, 11.57], [4.859, 0.7, 7.442], [0.14, 4.235, 9.299], [5.125, 3.15, 15.986], [8.721, 5.405, 11.97], [3.263, 0.778, 7.876], [5.978, 3.529, 9.449], [2.896, 4.856, 10.886], [3.914, 7.117, 8.922], [10.159, 9.804, 7.76], [7.416, 1.014, 10.867], [6.037, 6.415, 6.937], [4.265, 3.652, 8.903], [4.314, 5.517, 15.139], [6.334, 2.136, 10.247], [1.615, 3.621, 8.984], [5.01, 6.818, 11.767], [0.844, 1.93, 6.603], [7.196, 6.24, 8.096], [6.655, 10.052, 5.745], [10.175, 5.834, 5.616], [2.6, 2.199, 11.71], [0.451, 5.57, 10.195], [2.39, 1.992, 7.166], [1.822, 7.269, 11.637], [2.147, 0.914, 10.808], [7.415, 8.677, 6.139], [7.223, 1.481, 17.305], [5.756, 4.066, 13.875], [3.063, 0.913, 9.48], [9.21, 0.554, 8.272], [8.287, 7.394, 8.514], [1.781, 3.121, 12.861], [6.299, 2.237, 5.881], [8.869, 8.301, 5.495], [2.859, 8.476, 11.209], [10.222, 1.77, 7.802], [9.817, 3.245, 10.258], [8.616, 0.448, 9.799], [7.597, 5.936, 11.03], [7.6, 8.695, 7.781], [0.534, 0.999, 10.66], [2.43, 9.941, 7.406], [10.006, 2.083, 11.354], [3.199, 1.459, 17.291], [6.283, 5.759, 21.777], [7.988, 5.348, 19.875], [6.345, 9.352, 25.354], [9.998, 4.595, 19.961], [4.969, 0.296, 16.324], [2.847, 9.354, 25.356], [0.614, 8.683, 19.605], [6.339, 8.093, 20.743], [8.034, 6.997, 21.157], [1.11, 5.953, 19.693], [4.591, 6.949, 23.352], [4.647, 5.929, 19.673], [9.272, 2.744, 20.426], [4.59, 2.951, 24.928], [9.843, 6.913, 25.313], [1.093, 9.674, 23.543], [2.843, 4.1, 25.365], [4.452, 5.711, 12.776], [6.341, 1.658, 25.299], [2.785, 0.844, 21.482], [2.844, 10.789, 23.822], [1.086, 1.703, 23.343], [6.345, 10.789, 23.826], [4.589, 1.698, 23.342], [2.998, 8.302, 21.048], [9.845, 10.793, 23.829], [9.845, 9.356, 25.36], [8.224, 0.49, 19.446], [4.594, 9.672, 23.537], [8.094, 1.702, 23.346], [4.595, 8.205, 24.932], [0.966, 1.511, 20.924], [4.723, 1.525, 21.15], [1.091, 2.951, 24.933], [2.83, 4.741, 19.896], [6.338, 4.1, 25.356], [1.272, 7.332, 21.217], [9.216, 1.924, 18.39], [8.031, 1.273, 21.237], [8.096, 8.205, 24.933], [6.298, 0.327, 21.766], [6.342, 5.54, 23.832], [2.842, 5.54, 23.838], [6.154, 4.442, 20.204], [9.82, 5.696, 21.7], [1.094, 8.207, 24.938], [9.841, 1.661, 25.303], [4.188, 3.388, 20.534], [5.866, 3.756, 18.342], [3.158, 4.626, 17.885], [9.843, 5.543, 23.839], [8.097, 6.951, 23.351], [4.628, 7.223, 21.276], [9.908, 0.532, 21.732], [9.837, 3.827, 18.106], [8.094, 4.425, 23.546], [8.098, 9.674, 23.54], [2.851, 5.811, 21.684], [2.844, 6.912, 25.309], [6.582, 2.742, 21.072], [2.839, 1.658, 25.294], [1.093, 4.427, 23.551], [6.347, 6.91, 25.303], [4.93, 5.056, 17.013], [9.783, 8.23, 21.435], [4.589, 4.422, 23.54], [8.092, 2.954, 24.933], [9.841, 4.102, 25.365], [5.206, 1.874, 17.691], [1.305, 3.448, 20.448], [1.089, 6.954, 23.355], [4.229, 8.225, 12.054], [9.49, 1.548, 16.307], [5.084, 0.801, 19.342], [10.491, 8.127, 15.125], [10.683, 6.896, 15.312], [2.727, 10.337, 15.562], [8.218, 8.696, 13.394], [1.484, 3.325, 16.455], [7.027, 6.154, 15.932], [6.895, 4.702, 15.929], [7.696, 10.38, 15.138], [6.662, 9.149, 18.26], [6.243, 3.574, 15.169], [8.972, 4.386, 14.09], [2.571, 2.89, 14.187], [4.84, 1.108, 13.69], [7.803, 6.753, 15.054], [6.216, 6.677, 16.944], [8.75, 8.028, 19.377], [4.817, 5.093, 13.96], [9.855, 8.461, 20.046], [3.573, 0.467, 16.363], [10.881, 5.669, 15.494], [7.222, 2.489, 14.891], [0.482, 1.166, 18.948], [0.865, 9.711, 17.131], [8.519, 1.75, 11.876]]}, "run_times": ["melt and quench of 2 cells with the learned potential PET-MAD, 64 runs (171 atoms): 2,115 to 7,243 s each on 4 vCPUs (AMD EPYC, Intel Xeon).", "r²SCAN relaxation, 126 runs (171 atoms): 145 to 894 s each on 16 vCPUs (AMD EPYC, Intel Xeon).", "HSE06 single point, 4 runs (171 atoms): 556 to 896 s each on 16 vCPUs (AMD EPYC, Intel Xeon)."]}